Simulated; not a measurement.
{"material": "amorphous Zn₀.₉Hf₀.₁O₀.₈N₀.₂ on Ge", "family": "amorphous insulators on silicon, germanium and other cubic channels", "design": {"channel": "Ge", "host": "Zn", "guest": "Hf", "share": 0.1, "nitrogen": 0.2}, "what": "one periodic stack of amorphous Zn₀.₉Hf₀.₁O₀.₈N₀.₂ and Ge(001), with two interfaces", "formula": "Hf9Zn76Ge88N20O80", "method": "A stack is periodic, with two abrupt interfaces on Ge(001), and has no native oxide, interlayer, hydrogen or fixed charge. The insulator has just enough extra anions to take the electrons of the faces' cut bonds. The insulator was melted and quenched between the faces by the learned potential PET-MAD, with every mass set to 25 u, under restraints that keep the channel whole, its back bonds free of anions, the anions apart and the film unpolarised. Then r²SCAN relaxed it for up to about eight steps at one k-point, with the channel's inner planes held, and lined up the two sides by the potentials at their atoms. The insulator's edges are medians over 6 cells of the glass alone, which PET-MAD quenched and r²SCAN relaxed. They are from PBE0 with 1/ε∞ of exact exchange, in one snapshot of PET-MAD's zero-point and 300 K vibrations. The channel's edges are HSE06's at r²SCAN's lattice, with the valence edge raised as spin–orbit coupling raises r²SCAN's. The code is our DFT code, but for the channel's lattice and spin–orbit shift and the glass's ε∞, which are VASP's.", "check_against_measurements": {"summary": "This method failed its check, against internal photoemission from one group on 12 channels and photoemission from seven groups on silicon. Between channels, a change in the insulator's conduction edge over the channel's valence edge was 0.68 eV off (root mean square), where 0.5 was allowed and predicting no change gives 0.70. A change of insulator was 0.69 eV off for electrons, against 0.64, and 0.87 for holes, against 0.92. Without silica, both were about twice as far off as predicting no change. Against internal photoemission, the conduction edges of insulators other than silica lay 0.5 eV too low on silicon, on average, and 0.5 eV too high on germanium. Barriers for holes were 0.7 eV too high on average, and Al₂O₃'s and HfO₂'s on silicon 0.9 to 2.3 eV too high. Nine of the alloy channels weren't compared, SiGe among them. The channel's gap, which the barrier for electrons subtracts, is unchecked, as are the density, the permittivity and the bonds.", "properties": {}}, "caveats": ["The potential feels no long-range field, and it sets where the ions near the interface end up, and so the interface's dipole. Melting eight pairs again in r²SCAN moved their mean barriers by up to 0.7 eV, and the standard errors leave that out.", "A stack has a gap if r²SCAN gives it over 0.3 eV at its one k-point. The others are averaged in, and the mean is unsound if they are the majority.", "By our own rule, a cell is partly crystallised if its cations' strongest Bragg peak is over half a perfect crystal's. Glassy ones have 0.15 to 0.4 of it, and some lie between.", "The hybrid's gaps of these glasses can miss those of real films by about 2 eV either way. Silica's is 9.9 eV against a measured 8.9 (Afanas'ev and Stesmans, 2000)."], "this_stack": {"electron_barrier_ev": 0.103, "hole_barrier_ev": 1.807, "r2scan_gap_at_one_k_point_ev": 0.772}, "mean_of_all_stacks": {"electron_barrier_ev": 0.204, "hole_barrier_ev": 1.706, "percent_with_a_gap": 60.0}, "partly_crystallised": false, "strongest_bragg_peak_of_the_cations": 0.193, "mean_atom_of_the_channel_faces": {"bonds_to_insulator_anions": 2.0, "bonds_to_insulator_cations": 0.125, "bonds_along_the_face": 0.0, "share_with_under_four_bonds": 0.0}, "largest_force_left_ev_angstrom": 0.053, "quench_ps": 15.6, "structure_from_learned_potential": {"lattice_angstrom": [[11.361, 0.0, 0.0], [0.0, 11.361, 0.0], [0.0, 0.0, 35.714]], "sites_fractional": [["Ge", 0.0141, 0.0191, 0.3961], ["Ge", 0.2325, 0.2364, 0.3979], ["Ge", 0.0273, 0.5272, 0.4069], ["Ge", 0.2277, 0.7334, 0.3946], ["Ge", 0.5186, 0.0182, 0.3975], ["Ge", 0.7299, 0.2363, 0.3964], ["Ge", 0.4908, 0.5228, 0.3971], ["Ge", 0.7168, 0.7194, 0.4057], ["Ge", 0.1173, 0.3818, 0.3613], ["Ge", 0.3743, 0.1261, 0.3587], ["Ge", 0.1201, 0.8768, 0.3574], ["Ge", 0.3677, 0.6318, 0.3538], ["Ge", 0.6133, 0.3787, 0.3604], ["Ge", 0.8723, 0.1287, 0.3576], ["Ge", 0.6269, 0.8684, 0.3606], ["Ge", 0.876, 0.6236, 0.3653], ["Ge", 0.0006, 0.2535, 0.3192], ["Ge", 0.251, 0.9993, 0.3188], ["Ge", 0.9927, 0.7476, 0.3201], ["Ge", 0.2467, 0.4956, 0.3185], ["Ge", 0.4981, 0.251, 0.3188], ["Ge", 0.7496, 0.9961, 0.3195], ["Ge", 0.5015, 0.7533, 0.3179], ["Ge", 0.7505, 0.5006, 0.3217], ["Ge", 0.125, 0.125, 0.2783], ["Ge", 0.375, 0.375, 0.2783], ["Ge", 0.125, 0.625, 0.2783], ["Ge", 0.375, 0.875, 0.2783], ["Ge", 0.625, 0.125, 0.2783], ["Ge", 0.875, 0.375, 0.2783], ["Ge", 0.625, 0.625, 0.2783], ["Ge", 0.875, 0.875, 0.2783], ["Ge", 0.0, 0.0, 0.2386], ["Ge", 0.25, 0.25, 0.2386], ["Ge", 0.0, 0.5, 0.2386], ["Ge", 0.25, 0.75, 0.2386], ["Ge", 0.5, 0.0, 0.2386], ["Ge", 0.75, 0.25, 0.2386], ["Ge", 0.5, 0.5, 0.2386], ["Ge", 0.75, 0.75, 0.2386], ["Ge", 0.125, 0.375, 0.1988], ["Ge", 0.375, 0.125, 0.1988], ["Ge", 0.125, 0.875, 0.1988], ["Ge", 0.375, 0.625, 0.1988], ["Ge", 0.625, 0.375, 0.1988], ["Ge", 0.875, 0.125, 0.1988], ["Ge", 0.625, 0.875, 0.1988], ["Ge", 0.875, 0.625, 0.1988], ["Ge", 0.0, 0.25, 0.1591], ["Ge", 0.25, 0.0, 0.1591], ["Ge", 0.0, 0.75, 0.1591], ["Ge", 0.25, 0.5, 0.1591], ["Ge", 0.5, 0.25, 0.1591], ["Ge", 0.75, 0.0, 0.1591], ["Ge", 0.5, 0.75, 0.1591], ["Ge", 0.75, 0.5, 0.1591], ["Ge", 0.125, 0.125, 0.1193], ["Ge", 0.375, 0.375, 0.1193], ["Ge", 0.125, 0.625, 0.1193], ["Ge", 0.375, 0.875, 0.1193], ["Ge", 0.625, 0.125, 0.1193], ["Ge", 0.875, 0.375, 0.1193], ["Ge", 0.625, 0.625, 0.1193], ["Ge", 0.875, 0.875, 0.1193], ["Ge", 0.9977, 0.0003, 0.0776], ["Ge", 0.2485, 0.2515, 0.0802], ["Ge", 0.0036, 0.4984, 0.0781], ["Ge", 0.2537, 0.7495, 0.0766], ["Ge", 0.5025, 0.9965, 0.0809], ["Ge", 0.7536, 0.2531, 0.0788], ["Ge", 0.5023, 0.5027, 0.0785], ["Ge", 0.7526, 0.7534, 0.079], ["Ge", 0.1318, 0.3748, 0.0374], ["Ge", 0.3749, 0.1203, 0.0448], ["Ge", 0.1316, 0.8818, 0.0379], ["Ge", 0.3911, 0.6319, 0.035], ["Ge", 0.6341, 0.383, 0.0391], ["Ge", 0.8766, 0.134, 0.037], ["Ge", 0.6372, 0.8922, 0.0397], ["Ge", 0.8818, 0.6302, 0.0402], ["Ge", 0.0302, 0.227, 0.9973], ["Ge", 0.2433, 0.0261, 0.9994], ["Ge", 0.011, 0.749, 0.0005], ["Ge", 0.296, 0.4662, 0.0007], ["Ge", 0.5068, 0.2397, 0.0085], ["Ge", 0.718, 0.0507, 0.9958], ["Ge", 0.5416, 0.7545, 0.9975], ["Ge", 0.7421, 0.5309, 0.999], ["Zn", 0.8362, 0.3317, 0.7621], ["N", 0.7806, 0.5931, 0.7125], ["O", 0.0862, 0.5583, 0.6907], ["O", 0.1811, 0.7695, 0.6516], ["O", 0.835, 0.1291, 0.5754], ["N", 0.616, 0.3397, 0.5773], ["Zn", 0.9438, 0.6366, 0.7125], ["O", 0.624, 0.7915, 0.7275], ["O", 0.9369, 0.8223, 0.9633], ["O", 0.7068, 0.673, 0.631], ["Zn", 0.5964, 0.5005, 0.5533], ["O", 0.8252, 0.4966, 0.8779], ["O", 0.0531, 0.4775, 0.9106], ["Hf", 0.783, 0.0173, 0.6231], ["Hf", 0.5033, 0.2465, 0.5442], ["N", 0.4828, 0.9857, 0.447], ["Zn", 0.786, 0.84, 0.9399], ["Zn", 0.8689, 0.191, 0.4795], ["Zn", 0.5764, 0.0291, 0.6796], ["Zn", 0.4647, 0.9207, 0.8442], ["Zn", 0.0562, 0.395, 0.7095], ["O", 0.547, 0.5761, 0.9107], ["Hf", 0.8538, 0.2599, 0.8491], ["Zn", 0.1734, 0.7647, 0.859], ["O", 0.4043, 0.4967, 0.438], ["Zn", 0.8506, 0.9775, 0.7964], ["Zn", 0.279, 0.6122, 0.4567], ["Zn", 0.6441, 0.2238, 0.9271], ["Zn", 0.4643, 0.7394, 0.7235], ["Zn", 0.0309, 0.4966, 0.5738], ["Zn", 0.1342, 0.1388, 0.9245], ["Zn", 0.1947, 0.9685, 0.5426], ["N", 0.1601, 0.1019, 0.7985], ["O", 0.9583, 0.9572, 0.439], ["Hf", 0.1619, 0.3881, 0.8743], ["O", 0.7882, 0.488, 0.9541], ["Zn", 0.0302, 0.8595, 0.6501], ["O", 0.18, 0.4869, 0.6087], ["Zn", 0.7229, 0.7882, 0.8404], ["O", 0.701, 0.9259, 0.8108], ["O", 0.4493, 0.5854, 0.5725], ["Zn", 0.0035, 0.793, 0.5676], ["N", 0.1541, 0.1097, 0.5725], ["Zn", 0.3475, 0.4782, 0.5953], ["Hf", 0.7316, 0.7519, 0.6797], ["Hf", 0.391, 0.7216, 0.543], ["Zn", 0.9926, 0.0543, 0.5747], ["O", 0.9429, 0.9341, 0.6119], ["N", 0.0018, 0.3314, 0.7557], ["O", 0.4766, 0.4743, 0.8358], ["Zn", 0.8267, 0.6203, 0.5899], ["Zn", 0.5588, 0.8451, 0.4626], ["O", 0.3313, 0.9843, 0.6428], ["O", 0.7077, 0.9173, 0.5793], ["N", 0.4321, 0.9247, 0.7912], ["Zn", 0.7975, 0.5222, 0.8231], ["Zn", 0.1792, 0.1616, 0.47], ["Zn", 0.6322, 0.7627, 0.5886], ["O", 0.9548, 0.4703, 0.4455], ["O", 0.0933, 0.9824, 0.6887], ["Zn", 0.0269, 0.1325, 0.6732], ["O", 0.4898, 0.3435, 0.7576], ["Zn", 0.7224, 0.4422, 0.7013], ["O", 0.8351, 0.3306, 0.5112], ["N", 0.3797, 0.3738, 0.6373], ["O", 0.5111, 0.7649, 0.5066], ["Hf", 0.5226, 0.2538, 0.6334], ["Zn", 0.2332, 0.2488, 0.8083], ["N", 0.7859, 0.2416, 0.9009], ["O", 0.0972, 0.282, 0.6714], ["O", 0.6068, 0.5024, 0.497], ["Zn", 0.298, 0.55, 0.8142], ["Zn", 0.6661, 0.6645, 0.4977], ["O", 0.112, 0.6499, 0.9801], ["O", 0.7327, 0.2867, 0.7231], ["Zn", 0.1017, 0.6195, 0.6343], ["N", 0.0876, 0.4012, 0.5329], ["O", 0.6238, 0.1056, 0.6223], ["O", 0.45, 0.005, 0.892], ["Zn", 0.1785, 0.6992, 0.7074], ["O", 0.5431, 0.8399, 0.9544], ["Zn", 0.3067, 0.8416, 0.614], ["O", 0.5602, 0.2658, 0.4884], ["O", 0.6835, 0.9144, 0.66], ["Zn", 0.3867, 0.1639, 0.8781], ["O", 0.6992, 0.6441, 0.5532], ["Hf", 0.1626, 0.6185, 0.9275], ["O", 0.4955, 0.2837, 0.9073], ["Zn", 0.3949, 0.6382, 0.8898], ["O", 0.4184, 0.6312, 0.778], ["O", 0.9125, 0.1123, 0.8261], ["Zn", 0.2551, 0.9263, 0.6867], ["Zn", 0.5663, 0.7604, 0.9075], ["O", 0.3262, 0.984, 0.9591], ["Zn", 0.3162, 0.0405, 0.7945], ["O", 0.6351, 0.0608, 0.7323], ["O", 0.6325, 0.121, 0.4127], ["Zn", 0.8923, 0.3852, 0.9233], ["O", 0.4931, 0.1768, 0.6823], ["Zn", 0.3299, 0.7925, 0.7828], ["O", 0.4219, 0.1741, 0.5909], ["Zn", 0.4946, 0.0104, 0.9473], ["O", 0.7617, 0.0536, 0.4866], ["O", 0.2521, 0.8214, 0.5619], ["Zn", 0.3024, 0.9127, 0.9092], ["O", 0.7695, 0.3545, 0.8105], ["Zn", 0.735, 0.0302, 0.5394], ["Zn", 0.7149, 0.6588, 0.7574], ["O", 0.3071, 0.8022, 0.722], ["O", 0.0104, 0.3243, 0.853], ["N", 0.7177, 0.7754, 0.4549], ["Zn", 0.4669, 0.3282, 0.8099], ["Zn", 0.0384, 0.721, 0.796], ["O", 0.9641, 0.2587, 0.9537], ["Zn", 0.0155, 0.8732, 0.9148], ["Zn", 0.5348, 0.9951, 0.5842], ["N", 0.1467, 0.6225, 0.4212], ["Zn", 0.5901, 0.9371, 0.7682], ["Zn", 0.4569, 0.4815, 0.6671], ["Zn", 0.7198, 0.5776, 0.9116], ["Zn", 0.7203, 0.4254, 0.6182], ["O", 0.3174, 0.7789, 0.4338], ["O", 0.4712, 0.8323, 0.5879], ["N", 0.0519, 0.7238, 0.8941], ["Zn", 0.2376, 0.4612, 0.5236], ["O", 0.2127, 0.7057, 0.8104], ["O", 0.2773, 0.2662, 0.4442], ["N", 0.0191, 0.0338, 0.8998], ["O", 0.9912, 0.8782, 0.8167], ["O", 0.0103, 0.9197, 0.5354], ["Zn", 0.4596, 0.4107, 0.4802], ["N", 0.5888, 0.1401, 0.974], ["N", 0.7032, 0.6519, 0.8089], ["Zn", 0.0342, 0.9828, 0.4867], ["O", 0.2743, 0.485, 0.9523], ["O", 0.6591, 0.658, 0.9828], ["Zn", 0.5188, 0.4308, 0.8853], ["Zn", 0.3404, 0.3231, 0.9353], ["Zn", 0.5666, 0.2237, 0.7302], ["O", 0.5631, 0.0786, 0.5356], ["O", 0.773, 0.0048, 0.9512], ["N", 0.1438, 0.131, 0.9794], ["O", 0.784, 0.2821, 0.4399], ["Zn", 0.7964, 0.297, 0.5628], ["O", 0.7368, 0.7576, 0.8963], ["O", 0.8612, 0.1081, 0.6662], ["Zn", 0.0339, 0.1649, 0.7676], ["Zn", 0.0543, 0.4318, 0.7969], ["Zn", 0.806, 0.9153, 0.4592], ["Zn", 0.1105, 0.2415, 0.5439], ["O", 0.6082, 0.6097, 0.4155], ["Zn", 0.5399, 0.6297, 0.8196], ["Zn", 0.9797, 0.4148, 0.4933], ["O", 0.3963, 0.1849, 0.8238], ["O", 0.9729, 0.5736, 0.8158], ["N", 0.2427, 0.245, 0.8985], ["Zn", 0.9872, 0.9036, 0.726], ["O", 0.4886, 0.7538, 0.8587], ["O", 0.2201, 0.9321, 0.8608], ["O", 0.9148, 0.0417, 0.7486], ["Zn", 0.8848, 0.1155, 0.9216], ["Zn", 0.468, 0.4997, 0.7483], ["O", 0.029, 0.1587, 0.4952], ["O", 0.2914, 0.7445, 0.9179], ["O", 0.2942, 0.6127, 0.5095], ["O", 0.1265, 0.1187, 0.4134], ["O", 0.0448, 0.7485, 0.7418], ["Zn", 0.2764, 0.0981, 0.6076], ["Hf", 0.0687, 0.0123, 0.8421], ["Zn", 0.703, 0.3747, 0.4793], ["O", 0.2593, 0.5415, 0.8801], ["N", 0.2118, 0.4078, 0.817], ["Zn", 0.3261, 0.9308, 0.4567], ["Zn", 0.2137, 0.3561, 0.6442], ["O", 0.2125, 0.9966, 0.4878], ["O", 0.624, 0.3932, 0.6588], ["O", 0.8589, 0.4356, 0.5919], ["O", 0.4944, 0.585, 0.7029], ["Zn", 0.5869, 0.1032, 0.4734], ["N", 0.9908, 0.654, 0.5932], ["Zn", 0.7927, 0.116, 0.716], ["O", 0.3997, 0.3394, 0.9865], ["O", 0.8993, 0.802, 0.6843], ["O", 0.3781, 0.3659, 0.5291], ["Zn", 0.9602, 0.6003, 0.8731]]}, "structure_after_r2scan": {"lattice_angstrom": [[11.361, 0.0, 0.0], [0.0, 11.361, 0.0], [0.0, 0.0, 35.714]], "sites_fractional": [["Ge", 0.0129, 0.0184, 0.3948], ["Ge", 0.2338, 0.2304, 0.3955], ["Ge", 0.0239, 0.5245, 0.4063], ["Ge", 0.2259, 0.7308, 0.3937], ["Ge", 0.5178, 0.0126, 0.3961], ["Ge", 0.7278, 0.2318, 0.3957], ["Ge", 0.4886, 0.5182, 0.395], ["Ge", 0.7141, 0.7165, 0.4036], ["Ge", 0.1172, 0.3798, 0.3617], ["Ge", 0.376, 0.1217, 0.3575], ["Ge", 0.1193, 0.8755, 0.357], ["Ge", 0.3654, 0.6304, 0.353], ["Ge", 0.6136, 0.3755, 0.3599], ["Ge", 0.8717, 0.1292, 0.3568], ["Ge", 0.6261, 0.8664, 0.3594], ["Ge", 0.8744, 0.6205, 0.365], ["Ge", 0.0017, 0.253, 0.3185], ["Ge", 0.2494, 0.9976, 0.3179], ["Ge", 0.9913, 0.7459, 0.3196], ["Ge", 0.245, 0.4938, 0.3178], ["Ge", 0.4979, 0.2498, 0.3179], ["Ge", 0.7491, 0.9954, 0.3187], ["Ge", 0.5002, 0.7513, 0.317], ["Ge", 0.7497, 0.4994, 0.3209], ["Ge", 0.125, 0.125, 0.2783], ["Ge", 0.375, 0.375, 0.2783], ["Ge", 0.125, 0.625, 0.2783], ["Ge", 0.375, 0.875, 0.2783], ["Ge", 0.625, 0.125, 0.2783], ["Ge", 0.875, 0.375, 0.2783], ["Ge", 0.625, 0.625, 0.2783], ["Ge", 0.875, 0.875, 0.2783], ["Ge", 0.0, 0.0, 0.2386], ["Ge", 0.25, 0.25, 0.2386], ["Ge", 0.0, 0.5, 0.2386], ["Ge", 0.25, 0.75, 0.2386], ["Ge", 0.5, 0.0, 0.2386], ["Ge", 0.75, 0.25, 0.2386], ["Ge", 0.5, 0.5, 0.2386], ["Ge", 0.75, 0.75, 0.2386], ["Ge", 0.125, 0.375, 0.1988], ["Ge", 0.375, 0.125, 0.1988], ["Ge", 0.125, 0.875, 0.1988], ["Ge", 0.375, 0.625, 0.1988], ["Ge", 0.625, 0.375, 0.1988], ["Ge", 0.875, 0.125, 0.1988], ["Ge", 0.625, 0.875, 0.1988], ["Ge", 0.875, 0.625, 0.1988], ["Ge", 0.0, 0.25, 0.1591], ["Ge", 0.25, 0.0, 0.1591], ["Ge", 0.0, 0.75, 0.1591], ["Ge", 0.25, 0.5, 0.1591], ["Ge", 0.5, 0.25, 0.1591], ["Ge", 0.75, 0.0, 0.1591], ["Ge", 0.5, 0.75, 0.1591], ["Ge", 0.75, 0.5, 0.1591], ["Ge", 0.125, 0.125, 0.1193], ["Ge", 0.375, 0.375, 0.1193], ["Ge", 0.125, 0.625, 0.1193], ["Ge", 0.375, 0.875, 0.1193], ["Ge", 0.625, 0.125, 0.1193], ["Ge", 0.875, 0.375, 0.1193], ["Ge", 0.625, 0.625, 0.1193], ["Ge", 0.875, 0.875, 0.1193], ["Ge", 0.9961, 0.9997, 0.0778], ["Ge", 0.2465, 0.2516, 0.0803], ["Ge", 0.0031, 0.4985, 0.0785], ["Ge", 0.252, 0.7489, 0.0766], ["Ge", 0.5012, 0.9969, 0.0812], ["Ge", 0.7524, 0.2534, 0.0789], ["Ge", 0.501, 0.5032, 0.0784], ["Ge", 0.7513, 0.7533, 0.0792], ["Ge", 0.1261, 0.3715, 0.037], ["Ge", 0.3707, 0.1182, 0.0448], ["Ge", 0.1267, 0.879, 0.0376], ["Ge", 0.3856, 0.6277, 0.034], ["Ge", 0.6299, 0.3805, 0.0388], ["Ge", 0.8726, 0.1318, 0.0368], ["Ge", 0.6329, 0.8897, 0.0394], ["Ge", 0.8777, 0.6272, 0.0404], ["Ge", 0.0248, 0.2237, 0.9968], ["Ge", 0.2372, 0.0249, 0.9999], ["Ge", 0.0036, 0.7463, 0.0003], ["Ge", 0.2906, 0.4603, 0.0006], ["Ge", 0.5014, 0.2376, 0.0085], ["Ge", 0.7122, 0.0466, 0.9955], ["Ge", 0.5383, 0.7501, 0.9977], ["Ge", 0.7385, 0.5273, 0.9989], ["Zn", 0.8241, 0.3215, 0.7602], ["N", 0.7721, 0.5726, 0.7095], ["O", 0.0759, 0.5433, 0.6885], ["O", 0.1734, 0.7548, 0.6494], ["O", 0.8268, 0.1201, 0.575], ["N", 0.5978, 0.3338, 0.5752], ["Zn", 0.9343, 0.6225, 0.7107], ["O", 0.6029, 0.7489, 0.718], ["O", 0.9268, 0.8181, 0.9635], ["O", 0.6844, 0.6422, 0.6277], ["Zn", 0.5807, 0.4895, 0.547], ["O", 0.8135, 0.4907, 0.8769], ["O", 0.0442, 0.4703, 0.9095], ["Hf", 0.7757, 0.0036, 0.621], ["Hf", 0.4913, 0.2349, 0.5405], ["N", 0.4805, 0.9762, 0.4448], ["Zn", 0.7766, 0.835, 0.9392], ["Zn", 0.8619, 0.1841, 0.4799], ["Zn", 0.5699, 0.0133, 0.6773], ["Zn", 0.4412, 0.908, 0.846], ["Zn", 0.043, 0.3819, 0.7077], ["O", 0.5384, 0.5689, 0.9117], ["Hf", 0.8441, 0.2532, 0.8477], ["Zn", 0.1627, 0.7585, 0.858], ["O", 0.3997, 0.4825, 0.4345], ["Zn", 0.8449, 0.9668, 0.7958], ["Zn", 0.2803, 0.6029, 0.4543], ["Zn", 0.6368, 0.2165, 0.9268], ["Zn", 0.4439, 0.712, 0.7185], ["Zn", 0.0228, 0.4866, 0.5723], ["Zn", 0.1248, 0.1333, 0.9237], ["Zn", 0.1891, 0.9632, 0.5417], ["N", 0.1518, 0.0961, 0.7984], ["O", 0.9569, 0.9545, 0.4372], ["Hf", 0.1529, 0.3815, 0.8727], ["O", 0.7836, 0.4848, 0.9539], ["Zn", 0.0191, 0.8424, 0.6483], ["O", 0.1669, 0.4722, 0.6082], ["Zn", 0.7112, 0.7784, 0.8387], ["O", 0.6944, 0.9202, 0.8105], ["O", 0.4343, 0.5699, 0.5698], ["Zn", 0.9992, 0.7868, 0.5657], ["N", 0.147, 0.1029, 0.5723], ["Zn", 0.3345, 0.4651, 0.5949], ["Hf", 0.7198, 0.7295, 0.675], ["Hf", 0.3805, 0.7102, 0.5406], ["Zn", 0.9856, 0.0468, 0.5739], ["O", 0.9361, 0.9203, 0.6094], ["N", 0.9907, 0.3197, 0.7546], ["O", 0.475, 0.4622, 0.8358], ["Zn", 0.8237, 0.608, 0.5809], ["Zn", 0.5525, 0.8317, 0.4598], ["O", 0.321, 0.9702, 0.6415], ["O", 0.6988, 0.9041, 0.577], ["N", 0.4199, 0.9139, 0.7924], ["Zn", 0.7869, 0.515, 0.8219], ["Zn", 0.1745, 0.1575, 0.4688], ["Zn", 0.6229, 0.7497, 0.5851], ["O", 0.9508, 0.4676, 0.4449], ["O", 0.0804, 0.9652, 0.6867], ["Zn", 0.0146, 0.115, 0.6725], ["O", 0.4793, 0.3314, 0.7558], ["Zn", 0.7126, 0.4215, 0.6979], ["O", 0.8215, 0.3207, 0.5116], ["N", 0.3612, 0.3413, 0.6318], ["O", 0.4981, 0.755, 0.5039], ["Hf", 0.5189, 0.242, 0.6295], ["Zn", 0.2306, 0.2416, 0.8072], ["N", 0.7776, 0.2357, 0.8998], ["O", 0.0786, 0.2664, 0.6697], ["O", 0.6014, 0.4957, 0.4931], ["Zn", 0.2846, 0.545, 0.8143], ["Zn", 0.6609, 0.6527, 0.4931], ["O", 0.1029, 0.6463, 0.9795], ["O", 0.723, 0.2687, 0.7212], ["Zn", 0.0891, 0.6054, 0.6333], ["N", 0.0774, 0.3925, 0.5314], ["O", 0.6193, 0.0938, 0.6199], ["O", 0.4389, 0.9972, 0.8931], ["Zn", 0.1776, 0.6748, 0.7055], ["O", 0.537, 0.8336, 0.9544], ["Zn", 0.2987, 0.8294, 0.6118], ["O", 0.5492, 0.2522, 0.4842], ["O", 0.6737, 0.8949, 0.657], ["Zn", 0.3787, 0.1572, 0.8774], ["O", 0.689, 0.6349, 0.5495], ["Hf", 0.1528, 0.6114, 0.9273], ["O", 0.4866, 0.276, 0.9077], ["Zn", 0.3863, 0.6284, 0.8901], ["O", 0.4073, 0.6192, 0.7779], ["O", 0.9057, 0.1052, 0.825], ["Zn", 0.2416, 0.9075, 0.6843], ["Zn", 0.5568, 0.7538, 0.9074], ["O", 0.3194, 0.9754, 0.9603], ["Zn", 0.3038, 0.0289, 0.7943], ["O", 0.6221, 0.0444, 0.7313], ["O", 0.6325, 0.1141, 0.4109], ["Zn", 0.8835, 0.3788, 0.9224], ["O", 0.4902, 0.1631, 0.679], ["Zn", 0.3212, 0.7815, 0.7799], ["O", 0.421, 0.1496, 0.5868], ["Zn", 0.4868, 0.0049, 0.9481], ["O", 0.7606, 0.0434, 0.4856], ["O", 0.243, 0.8122, 0.5595], ["Zn", 0.2915, 0.9054, 0.9107], ["O", 0.7573, 0.3452, 0.809], ["Zn", 0.7307, 0.0211, 0.5383], ["Zn", 0.7037, 0.6394, 0.7541], ["O", 0.2936, 0.7912, 0.7217], ["O", 0.0, 0.3194, 0.8513], ["N", 0.7153, 0.7688, 0.4532], ["Zn", 0.4683, 0.3182, 0.8091], ["Zn", 0.0298, 0.7103, 0.7942], ["O", 0.9558, 0.2528, 0.9534], ["Zn", 0.0065, 0.8656, 0.9143], ["Zn", 0.5256, 0.9844, 0.5809], ["N", 0.1442, 0.6198, 0.4198], ["Zn", 0.5737, 0.9469, 0.7727], ["Zn", 0.4244, 0.4483, 0.6669], ["Zn", 0.7121, 0.5728, 0.9115], ["Zn", 0.6845, 0.4591, 0.6158], ["O", 0.3165, 0.7722, 0.4331], ["O", 0.4628, 0.8196, 0.5854], ["N", 0.0427, 0.716, 0.8936], ["Zn", 0.2293, 0.4512, 0.5215], ["O", 0.2028, 0.6998, 0.8096], ["O", 0.2824, 0.2562, 0.4427], ["N", 0.0106, 0.0266, 0.8992], ["O", 0.9856, 0.8694, 0.8158], ["O", 0.0049, 0.9144, 0.5336], ["Zn", 0.416, 0.3504, 0.4678], ["N", 0.5818, 0.1354, 0.9743], ["N", 0.6926, 0.6444, 0.806], ["Zn", 0.0315, 0.9781, 0.4853], ["O", 0.2639, 0.4781, 0.9524], ["O", 0.6555, 0.6544, 0.9831], ["Zn", 0.5146, 0.423, 0.8856], ["Zn", 0.3304, 0.3169, 0.9348], ["Zn", 0.5547, 0.2119, 0.7271], ["O", 0.5597, 0.0687, 0.5317], ["O", 0.7643, 0.0001, 0.9508], ["N", 0.1403, 0.1302, 0.9789], ["O", 0.7801, 0.2763, 0.4395], ["Zn", 0.7801, 0.2936, 0.5645], ["O", 0.7269, 0.752, 0.8956], ["O", 0.8488, 0.0874, 0.6658], ["Zn", 0.0224, 0.1537, 0.7674], ["Zn", 0.0426, 0.4217, 0.7957], ["Zn", 0.8053, 0.9072, 0.4575], ["Zn", 0.1039, 0.2349, 0.5438], ["O", 0.5982, 0.6143, 0.4129], ["Zn", 0.5304, 0.6184, 0.8181], ["Zn", 0.9656, 0.4039, 0.4923], ["O", 0.3932, 0.1766, 0.8231], ["O", 0.9632, 0.5647, 0.8151], ["N", 0.234, 0.2394, 0.8973], ["Zn", 0.9766, 0.886, 0.7241], ["O", 0.4795, 0.7427, 0.8587], ["O", 0.2135, 0.9248, 0.8609], ["O", 0.9068, 0.0257, 0.7474], ["Zn", 0.8773, 0.1106, 0.9208], ["Zn", 0.4238, 0.4807, 0.7475], ["O", 0.0248, 0.1545, 0.4933], ["O", 0.2823, 0.7363, 0.9179], ["O", 0.2838, 0.6019, 0.5073], ["O", 0.1271, 0.1173, 0.4123], ["O", 0.0357, 0.7319, 0.74], ["Zn", 0.2712, 0.091, 0.6075], ["Hf", 0.0605, 0.0043, 0.8415], ["Zn", 0.6904, 0.3652, 0.4778], ["O", 0.2511, 0.5335, 0.8794], ["N", 0.2026, 0.4005, 0.8153], ["Zn", 0.3243, 0.9242, 0.4566], ["Zn", 0.1949, 0.3302, 0.6399], ["O", 0.2104, 0.9937, 0.487], ["O", 0.5983, 0.3908, 0.6576], ["O", 0.8363, 0.4316, 0.593], ["O", 0.3846, 0.5593, 0.7015], ["Zn", 0.5853, 0.0875, 0.4727], ["N", 0.9835, 0.6457, 0.5907], ["Zn", 0.7815, 0.098, 0.7157], ["O", 0.3924, 0.3348, 0.9861], ["O", 0.888, 0.7823, 0.6815], ["O", 0.3563, 0.335, 0.5218], ["Zn", 0.9508, 0.5921, 0.8723]]}, "definitions": "The barrier for holes is the channel's valence edge less the insulator's, and that for electrons is the insulator's conduction edge less the channel's. By our own rule, the glass's valence edge passes over one filled level for every 20 anions, which in oxides usually puts it 0.2 to 0.7 eV under the highest, and with nitrogen can put it further. Its conduction edge passes over up to as many empty levels that are spread over fewer than ten atoms.", "run_times": ["r²SCAN and HSE06 on the channel's crystal in our DFT code (8 atoms): 44 s on 16 vCPUs (Intel Xeon).", "melt, quench and vibrations of the glass with PET-MAD, 6 runs (140 atoms): 2,527 to 3,465 s each on 4 vCPUs (AMD EPYC).", "r²SCAN relaxation of the glass in our DFT code, 6 runs (140 atoms): 494 to 1,724 s each on 16 vCPUs (AMD EPYC, Intel Xeon).", "levels of the glass in our DFT code, once with HSE06 and twice with dielectric-dependent PBE0, 6 runs (140 atoms): 813 to 2,065 s each on 16 vCPUs (AMD EPYC, Intel Xeon).", "melt and quench of the insulator on the channel with PET-MAD, 10 runs (273 atoms): 650 to 1,771 s each on 16 vCPUs (AMD EPYC, Intel Xeon).", "r²SCAN relaxation of the stack in our DFT code, 10 runs (273 atoms): 376 to 1,138 s each on 16 vCPUs (Intel Xeon)."]}